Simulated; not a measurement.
{"title": "On amorphous ZrF₄, one Zr atom takes 1 CH₃ in exchange for the surface's halide", "sort": "ligand exchange", "process": "A model of a step in thermal atomic layer etching. Materials and reagents are varied systematically, so this pair needn't be a known or workable etch.", "surface": "amorphous ZrF₄. The reacting atom is one of the top Zr atoms, chosen for its low coordination. It starts with 6 F as neighbours, of which 1 F is terminal.", "notation": "Each energy is that of its equation's right side less the left, so it's negative where energy is released. What isn't in square brackets is a gas.", "series": [{"series": "On fluorides and fluorinated surfaces, a metal atom takes 1 CH₃ in exchange for the surface's halide", "what_changes": "the surface", "here": "amorphous ZrF₄"}, {"series": "On surfaces of ZrF₄, a metal atom takes 1 CH₃ in exchange for the surface's halide", "what_changes": "the face or the site", "here": "amorphous ZrF₄"}, {"series": "On amorphous ZrF₄, one Zr atom takes 1 of an anionic ligand in exchange for the surface's halide", "what_changes": "the ligand", "here": "CH₃"}, {"series": "On amorphous ZrF₄, one Zr atom takes one CH₃ after another", "what_changes": "their number", "here": 1}], "method": {"slab": "The slab is the lowest of 16 melts that were quenched within about 25 ps by the learned potential PET-MAD with D3(BJ). Both its sides were relaxed in r²SCAN+rVV10 before its lowest atoms were held. For this record DFT relaxed all but the 29 held atoms of the slab's 105 (Zr₂₁F₈₄), in a periodic cell of 11.80 by 11.80 Å at 90° (1.39 nm²) that is 32.5 Å high.", "dft": "Plane-wave PAW DFT in our DFT code, with a cutoff of 570 eV (around which the plane waves fade out), the Γ point alone, Gaussian smearing of 0.02 eV and a dipole correction. Each gas is one molecule in a box, at the same cutoff. Structures were converged on r²SCAN+rVV10's own forces, to 0.03 eV/Å unless a doubt says otherwise, by our optimiser, in which a learned potential only chooses the next point. Each energy is then a single point with a search for lower electronic states, magnetic ones included. The values in HSE06-D3(BJ), rev-vdW-DF2, RPBE and ωB97M-V are such single points on r²SCAN+rVV10's structures, and not those methods' own minima or saddles. RPBE has no dispersion term, so can put a state that dispersion binds, as it does a large adsorbed molecule, far too high.", "search": "Each changed surface was searched with the potential PET-MAD-S 1.6, learned from r²SCAN without spin, with D3(BJ) added, in 144 to 480 relaxations from random starts, short hot dynamics, ligands placed anew and hops of anions. Only forms in which every ligand is whole and bonded to the reacting atom, and no other metal atom has moved by over 1.6 Å, were counted. Those counts include a deeper search, from new starts and with more moves of anions, for the surface without its Zr atom and 4 F. More starts were then made from these states' forms and their relatives' (with other ligands, or more or fewer, on this slab or a like one), and most were first relaxed and ranked with a second learned potential. Such a start led DFT to the given form of [the surface with 1 CH₃ on its Zr atom and 1 F fewer]. This record's counts and times leave out that ranking, and the starts that weren't kept. Molecules' shapes and spins were searched with the learned potential OrbMol-v2. DFT relaxed the lowest one or few of each, and its own lowest is given. A lower form may exist."}, "known_errors": ["This sort missed our check against the temperatures at which chlorosilanes and TiCl₄ begin to etch fluoride powders, which tests only an order. Over 17 cases, the energy of an atom's whole removal from one flat face in r²SCAN+rVV10 put 28 of 38 like pairs (74%) in the measured order, where the mark was 75% and chance gives 50%. Those cases rest on seven slabs, and no other ligand or sort of surface was tested.", "Those repeats were made without any deeper search. On halides, slabs with 1.5 to 2.1 times the atoms changed 12 cases' energies by 0.076 eV on average (2.1% of their mean size), and by at most 0.22. VASP, on the same structures and where it found the same total moments, changed 26 cases' energies by 0.035 eV on average (1.3% of their mean size), and by at most 0.18. A finer k-mesh changed 24 cases' energies by 0.007 eV on average (0.2% of their mean size), and by at most 0.08.", "With two or more ligands on the atom, one search alone can miss a far lower form. ", "Molecules and crystals passed our check of the changes between like cases, against measured or tabulated enthalpies, which include the vibrations that these energies lack. r²SCAN+rVV10's mean errors, with their shares of the enthalpies' mean size, were 0.17 eV (5%) for 19 sublimations of halides, 0.10 eV (9%) for 13 gaseous dimers and adducts, 0.31 eV (33%) for 9 gas reactions that each exchange two to four F for Cl (half of it from InF₃ alone) and 0.33 eV (35%) for 4 reactions that form gaseous acetylacetonates. In the first two groups its values mostly lie above the enthalpies. On r²SCAN+rVV10's structures the four shares were 4, 8, 50 and 52% in HSE06-D3(BJ); 11, 10, 39 and 46% in rev-vdW-DF2; 43, 42, 41 and 53% in RPBE; 4, 5, 35 and 24% in ωB97M-V.", "Energies are electronic ones, extrapolated to no smearing, with no zero-point, thermal or entropy terms and no spin–orbit coupling. They hold for this slab and coverage, and the slab's size wasn't varied for this case.", "These are differences between minima. No barrier was calculated, nor any decomposition of the ligands, and each gas is the one written molecule, though some would condense or form larger ones."], "doubts": ["An amorphous surface has many unlike sites, and this is one site of one small model."], "values": [{"quantity": "energy to take up the last ligand from its acid", "definition": "[the starting surface] + CH₄ → [the surface with 1 CH₃ on its Zr atom and 1 F fewer] + HF", "eV": {"r²SCAN+rVV10": 2.51, "HSE06-D3(BJ)": 2.35, "rev-vdW-DF2": 2.46, "RPBE": 2.45, "ωB97M-V": 2.43}, "agreement": "The 4 methods with dispersion agree on the sign, and span 0.16 eV, or 6% of r²SCAN+rVV10's value. RPBE, without dispersion, has the same sign as r²SCAN+rVV10."}, {"quantity": "energy for the atom to leave with its ligands", "definition": "[the surface with 1 CH₃ on its Zr atom and 1 F fewer] → [the surface without its Zr atom and 4 F] + ZrF₃(CH₃)", "eV": {"r²SCAN+rVV10": 2.85, "HSE06-D3(BJ)": 2.64, "rev-vdW-DF2": 2.27, "ωB97M-V": 2.87}}, {"quantity": "energy for the atom to leave as its plain halide", "definition": "[the starting surface] → [the surface without its Zr atom and 4 F] + ZrF₄", "eV": {"r²SCAN+rVV10": 2.97, "HSE06-D3(BJ)": 2.73, "rev-vdW-DF2": 2.39, "ωB97M-V": 2.97}}, {"quantity": "energy of the whole removal from this site", "definition": "[the starting surface] + CH₄ → [the surface without its Zr atom and 4 F] + ZrF₃(CH₃) + HF", "eV": {"r²SCAN+rVV10": 5.36, "HSE06-D3(BJ)": 4.99, "rev-vdW-DF2": 4.72, "ωB97M-V": 5.3}}, {"quantity": "energy to take up the last ligand from another reagent", "definition": "[the starting surface] + Al(CH₃)₃ → [the surface with 1 CH₃ on its Zr atom and 1 F fewer] + AlF(CH₃)₂", "eV": {"r²SCAN+rVV10": 0.34, "HSE06-D3(BJ)": 0.31, "rev-vdW-DF2": 0.35, "ωB97M-V": 0.32}}, {"quantity": "energy of the whole removal from this site by that reagent", "definition": "[the starting surface] + Al(CH₃)₃ → [the surface without its Zr atom and 4 F] + ZrF₃(CH₃) + AlF(CH₃)₂", "eV": {"r²SCAN+rVV10": 3.19, "HSE06-D3(BJ)": 2.95, "rev-vdW-DF2": 2.62, "ωB97M-V": 3.19}}], "notes": ["In the search for the surface with 1 CH₃ on its Zr atom and 1 F fewer, the learned potential met a form 0.72 eV below the given one, in which a ligand broke up or bonded to another atom than a metal's, and which DFT didn't calculate. That potential is unreliable where electrons pass to such a metal: it put a hydride on ZrF₄ 2.2 eV lower with its H moved to an F, which in r²SCAN+rVV10 is 2.7 eV higher."], "states": {"about": "All of these are r²SCAN+rVV10's, unless a key names another method. An atom's number is its place in the cell, and a bonded neighbour is any atom within about 1.3 times the sum of the covalent radii. A slab's gap and edges are those of the whole thin slab at its k-points, surface states and underside included, so they aren't the material's own. Where a molecule has no bound empty level, its LUMO is a state of its box. The dipole is the whole cell's, and is positive where its positive end is on top. Numbers differ from state to state. Positions are those of the reacting atom, its ligands and their bonded neighbours, or of the atoms around a vacancy, with the vacuum along +z.", "each": [{"state": "the starting surface", "formula": "Zr₂₁F₈₄", "bonded_neighbours_Å": {"Zr91": "F26 1.87, F61 2.02, F31 2.03, F56 2.04, F35 2.05, F71 2.12"}, "bonds_that_tie_it_to_the_surface_Å": {"Zr91": [2.02, 2.03, 2.04, 2.05, 2.12]}, "bader_charges_e": {"Zr91": 2.89}, "gap_eV": {"r²SCAN+rVV10": 5.57, "HSE06-D3(BJ)": 7.06}, "band_edges_from_the_vacuum_eV": {"r²SCAN+rVV10": {"highest_filled": -10.66, "lowest_empty": -5.09}, "HSE06-D3(BJ)": {"highest_filled": -11.84, "lowest_empty": -4.78}}, "dipole_e_Å": -0.31, "positions_Å": "F26 0.28 5.49 17.56; F31 -1.58 5.10 15.17; F35 2.39 5.20 15.39; F56 0.40 7.38 15.39; F61 0.55 3.36 15.47; F71 0.56 5.50 13.59; Zr91 0.37 5.36 15.69"}, {"state": "the surface with 1 CH₃ on its Zr atom and 1 F fewer", "formula": "Zr₂₁CH₃F₈₃", "other_starts_relaxed_by_dft_lie_higher_by_eV": [0.06, 0.06, 0.08, 0.09], "bonded_neighbours_Å": {"Zr90": "F60 2.02, F30 2.03, F34 2.05, F55 2.07, F70 2.18, C105 2.18"}, "bonds_that_tie_it_to_the_surface_Å": {"Zr90": [2.02, 2.03, 2.05, 2.07, 2.18]}, "ligands'_bonds_to_metal_atoms_Å": ["CH₃: C105–Zr90 2.18"], "rise_from_its_starting_place_Å": 0.02, "bader_charges_e": {"Zr90": 2.75, "C105": -0.57, "sum over the ligands": -0.48}, "gap_eV": {"r²SCAN+rVV10": 3.09, "HSE06-D3(BJ)": 4.13}, "band_edges_from_the_vacuum_eV": {"r²SCAN+rVV10": {"highest_filled": -7.81, "lowest_empty": -4.72}, "HSE06-D3(BJ)": {"highest_filled": -8.53, "lowest_empty": -4.4}}, "dipole_e_Å": -0.02, "positions_Å": "F30 -1.57 5.06 15.19; F34 2.39 5.18 15.39; F55 0.38 7.37 15.36; F60 0.56 3.33 15.57; F70 0.59 5.56 13.56; Zr90 0.37 5.34 15.72; C105 0.32 5.66 17.87; H106 0.97 4.92 18.36; H107 0.64 6.66 18.20; H108 -0.70 5.50 18.24"}, {"state": "CH₄", "formula": "CH₄", "bonded_neighbours_Å": {"H1": "C2 1.09"}, "bader_charges_e": {"H1": -0.01, "C2": 0.02}}, {"state": "HF", "formula": "HF", "bonded_neighbours_Å": {"H1": "F2 0.92"}, "bader_charges_e": {"H1": 0.72, "F2": -0.72}}, {"state": "the surface without its Zr atom and 4 F", "formula": "Zr₂₀F₈₀", "other_starts_relaxed_by_dft_lie_higher_by_eV": [0.04, 0.15, 0.18, 0.2], "bonded_neighbours_Å": {"F26": "Zr81 1.88", "F67": "Zr86 2.07, Zr82 2.27", "Zr81": "F26 1.88, F5 2.03, F22 2.06, F23 2.13, F55 2.13, F24 2.14, F15 2.39", "Zr82": "8 F at 1.87 to 2.27", "Zr86": "8 F at 2.04 to 2.71", "F34": "Zr90 1.88", "Zr100": "F20 1.88, F30 1.91, F47 2.07, F39 2.08, F45 2.10, F68 2.21", "Zr91": "F40 1.86, F33 2.06, F15 2.08, F19 2.12, F18 2.14, F1 2.26, F58 2.27"}, "gap_eV": {"r²SCAN+rVV10": 5.75, "HSE06-D3(BJ)": 7.24}, "dipole_e_Å": -0.05, "positions_Å": "F26 10.08 4.78 15.34; F34 16.35 15.96 15.55; F67 12.20 6.80 13.77; Zr81 9.21 3.91 13.92; Zr82 11.97 9.03 14.14; Zr86 11.76 6.28 11.81; Zr91 7.92 8.02 14.15; Zr100 13.15 12.91 14.83"}, {"state": "ZrF₃(CH₃)", "formula": "ZrCH₃F₃", "bonded_neighbours_Å": {"Zr1": "F4 1.90, F3 1.90, F2 1.90, C5 2.21"}, "bader_charges_e": {"Zr1": 2.6, "F2": -0.7, "F3": -0.7, "F4": -0.7, "C5": -0.53}, "homo_lumo_gap_eV": {"r²SCAN+rVV10": 5.3, "HSE06-D3(BJ)": 6.34}, "positions_Å": "Zr1 8.90 8.37 7.95; F2 8.98 9.43 9.53; F3 9.47 6.58 8.26; F4 9.82 9.17 6.50; C5 6.78 8.26 7.36; H6 6.17 7.81 8.16; H7 6.38 9.25 7.15; H8 6.65 7.65 6.46"}, {"state": "ZrF₄", "formula": "ZrF₄", "bonded_neighbours_Å": {"Zr1": "F5 1.90, F3 1.90, F2 1.90, F4 1.90"}, "bader_charges_e": {"Zr1": 2.75, "F5": -0.69}}, {"state": "Al(CH₃)₃", "formula": "AlC₃H₉", "bonded_neighbours_Å": {"Al1": "C2 1.95, C10 1.95, C6 1.95"}, "bader_charges_e": {"Al1": 2.35, "C10": -0.75}}, {"state": "AlF(CH₃)₂", "formula": "AlC₂H₆F", "bonded_neighbours_Å": {"Al1": "F2 1.66, C3 1.94, C7 1.94"}, "bader_charges_e": {"Al1": 2.41, "F2": -0.89, "C7": -0.77}}]}, "run_times": ["r²SCAN+rVV10 relaxation in our DFT code, with the learned potential PET-MAD choosing the steps, 16 runs (100 to 108 atoms): 66 to 636 s each on 16 vCPUs (AMD EPYC, AMD EPYC 9755, Intel Xeon).", "r²SCAN+rVV10 single point in our DFT code, with a search for lower electronic states, 16 runs (100 to 108 atoms): 83 to 688 s each on 16 vCPUs (AMD EPYC, AMD EPYC 9755, Intel Xeon, Intel Xeon 6975P-C).", "search for low forms with the learned potential PET-MAD and D3(BJ), 6 runs (100 to 108 atoms): 1,645 to 4,433 s each on 16 vCPUs (AMD EPYC, Intel Xeon).", "rev-vdW-DF2 single point in our DFT code, with a search for lower electronic states, 4 runs (100 to 108 atoms): 84 to 153 s each on 16 vCPUs (AMD EPYC, AMD EPYC 9755, Intel Xeon).", "RPBE single point in our DFT code, with a search for lower electronic states, 4 runs (100 to 108 atoms): 38 to 93 s each on 16 vCPUs (AMD EPYC, AMD EPYC 9755, Intel Xeon).", "HSE06-D3(BJ) single point in our DFT code, with a search for lower electronic states, 4 runs (100 to 108 atoms): 17 to 19 s each on one H100.", "ωB97M-V single point in our DFT code, with a search for lower electronic states, 4 runs (100 to 108 atoms): 43 to 83 s each on one H100.", "search for a molecule's low forms with the learned potential OrbMol-v2, 6 runs (2 to 13 atoms): 12 to 18 s each on 8 vCPUs (AMD EPYC, Intel Xeon).", "r²SCAN+rVV10 relaxation of a molecule in our DFT code, with the learned potential OrbMol-v2 choosing the steps, 6 runs (2 to 13 atoms): 12 to 30 s each on 16 vCPUs (AMD EPYC).", "r²SCAN+rVV10 single point of a molecule in our DFT code, with a search for lower electronic states, 6 runs (2 to 13 atoms): 32 to 79 s each on 8 vCPUs (AMD EPYC).", "rev-vdW-DF2 single point of a molecule in our DFT code, with a search for lower electronic states, 6 runs (2 to 13 atoms): 18 to 47 s each on 8 vCPUs (AMD EPYC).", "RPBE single point of a molecule in our DFT code, with a search for lower electronic states, 6 runs (2 to 13 atoms): 9 to 28 s each on 8 vCPUs (AMD EPYC).", "HSE06-D3(BJ) single point of a molecule in our DFT code, with a search for lower electronic states, 4 runs (2 to 13 atoms): 19 to 41 s each on 8 vCPUs (AMD EPYC).", "ωB97M-V single point of a molecule in our DFT code, with a search for lower electronic states, 2 runs (2 to 5 atoms): 66 to 72 s each on 8 vCPUs (AMD EPYC).", "HSE06-D3(BJ) single point of a molecule in our DFT code, with a search for lower electronic states, 2 runs (5 to 8 atoms): 11 to 12 s each on one H200.", "ωB97M-V single point of a molecule in our DFT code, with a search for lower electronic states (8 atoms): 16 s on one H100.", "ωB97M-V single point of a molecule in our DFT code, with a search for lower electronic states, 3 runs (5 to 13 atoms): 14 to 19 s each on one H200.", "a run of our DFT code that needed more memory, 2 runs (10 to 13 atoms): 31 to 49 s each on 8 vCPUs (AMD EPYC)."]}